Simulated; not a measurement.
{"formula": "SrYAuSe3", "space_group": "Cmcm", "property": "phonon spectrum", "method": {"name": "harmonic phonons by finite displacements in r²SCAN+rVV10", "program": "Our DFT code for the forces and phonopy 4.13 for the interpolation, with our own scripts for the force constants and sums", "known_error": "In our tests of r²SCAN, 11 of 136 crystals with a measured structure had an imaginary mode, and in 7 crystals whose lowest mode was at 20i to 73i cm⁻¹, VASP's lay within 9 cm⁻¹ of it."}, "notes": ["The force constants are from frozen waves at 6 distinct wavevectors, on a superlattice that is at least 8 Å across.", "The LO–TO splitting is from Born charges and ε∞ found by perturbation theory in our DFT code with r²SCAN.", "The optical frequencies at Γ are without the shift of the longitudinal modes.", "The zone's boundary is listed only where a wave doubles the cell.", "The dispersion's lines are in the reciprocal axes of the conventional cell, and run from Γ up to the wave that doubles the primitive cell. A point with * is interpolated, which is least sure for the lowest branches, and can make a real mode imaginary. At ζ = 0 the longitudinal modes have their shift for that direction. On a superlattice under 10 Å across, a low mode with * can be off by half or more, as one was in our test of HfVGe.", "A negative frequency is an imaginary one.", "Wavevectors q are in the reciprocal axes of the conventional cell. After ≡ comes the shortest equivalent one.", "The values leave out spin–orbit coupling.", "The remaining notes are on the crystal's structure and ground state.", "The gap in r²SCAN+rVV10 is typically 20 to 30% too narrow, by our tests."], "caution": "Some of these results are doubtful; see the notes after them.", "structure": {"cell": {"a": 4.124, "b": 13.713, "c": 10.616}, "sites": [["Sr", "4c", 0, 0.2426, 0.25], ["Y", "4a", 0, 0, 0], ["Au", "4c", 0, 0.5334, 0.25], ["Se", "4c", 0, 0.9109, 0.25], ["Se", "8f", 0, 0.3566, 0.5533]], "relaxed_in": "r²SCAN+rVV10", "starting_structure": "a calculated one from the Alexandria database"}, "values": {"has_imaginary_modes": true, "most_imaginary_frequency_cm-1": -20, "most_imaginary_at": "q = (1, 0, 0) ≡ (0, 1, 0)", "highest_frequency_cm-1": 217, "optical_frequencies_at_gamma_cm-1": [-17, 13, 44, 44, 48, 54, 55, 65, 73, 78, 97, 97, 98, 114, 115, 125, 130, 131, 133, 137, 137, 146, 147, 148, 156, 157, 159, 172, 181, 186, 190, 191, 193], "highest_longitudinal_frequency_at_gamma_cm-1": 217, "frequencies_at_zone_boundary_cm-1": {"q = (1, 0, 0) ≡ (0, 1, 0)": [-20, -9, 15, 42, 43, 44, 47, 48, 59, 62, 66, 71, 82, 86, 92, 106, 111, 112, 115, 126, 132, 135, 139, 144, 149, 151, 152, 152, 159, 165, 169, 170, 188, 190, 201, 216], "q = (1, 0, 1/2) ≡ (0, 1, 1/2)": [-9, -9, 40, 40, 45, 45, 49, 49, 53, 53, 81, 81, 84, 84, 92, 92, 111, 111, 113, 113, 134, 134, 137, 137, 152, 152, 156, 156, 164, 164, 174, 174, 189, 189, 208, 208], "q = (0, 0, 1/2)": [-4, -4, 22, 22, 34, 34, 42, 42, 53, 53, 85, 85, 89, 89, 94, 94, 110, 110, 120, 120, 135, 135, 139, 139, 148, 148, 159, 159, 166, 166, 187, 187, 189, 189, 197, 197], "q = (1/2, 1/2, 0)": [34, 39, 39, 41, 42, 44, 62, 62, 69, 84, 91, 91, 91, 101, 107, 117, 120, 125, 128, 130, 137, 144, 146, 148, 151, 152, 156, 165, 169, 171, 172, 172, 183, 186, 188, 193], "q = (1/2, 1/2, 1/2)": [36, 36, 40, 40, 44, 44, 63, 63, 86, 86, 90, 90, 96, 96, 105, 105, 120, 120, 128, 128, 141, 141, 146, 146, 159, 159, 163, 163, 166, 166, 172, 172, 186, 186, 189, 189]}, "dispersion_cm-1": {"(ζ, 0, 0)": {"ζ = 0": [-15, 0, 0, 0, 13, 44, 44, 48, 54, 55, 65, 73, 78, 97, 97, 98, 114, 115, 125, 130, 131, 133, 137, 144, 146, 147, 156, 157, 159, 172, 181, 186, 190, 191, 193, 208], "ζ = 1/2*": [35, 38, 40, 41, 41, 44, 61, 63, 69, 85, 90, 91, 92, 103, 107, 114, 120, 127, 127, 130, 138, 144, 145, 148, 151, 152, 156, 166, 170, 170, 171, 172, 183, 186, 188, 193], "ζ = 1": [-20, -9, 15, 42, 43, 44, 47, 48, 59, 62, 66, 71, 82, 86, 92, 106, 111, 112, 115, 126, 132, 135, 139, 144, 149, 151, 152, 152, 159, 165, 169, 170, 188, 190, 201, 216]}, "(0, ζ, 0)": {"ζ = 0": [-17, 0, 0, 0, 13, 44, 44, 48, 54, 55, 65, 73, 78, 97, 97, 98, 115, 125, 130, 130, 131, 137, 137, 141, 146, 147, 148, 156, 157, 159, 179, 181, 186, 190, 191, 217], "ζ = 1/2*": [-18, 9, 13, 31, 39, 43, 43, 47, 55, 56, 66, 70, 79, 90, 93, 102, 114, 120, 126, 128, 132, 136, 138, 141, 146, 149, 151, 154, 159, 162, 173, 173, 189, 191, 196, 217], "ζ = 1": [-20, -9, 15, 42, 43, 44, 47, 48, 59, 62, 66, 71, 82, 86, 92, 106, 111, 112, 115, 126, 132, 135, 139, 144, 149, 151, 152, 152, 159, 165, 169, 170, 188, 190, 201, 216]}, "(0, 0, ζ)": {"ζ = 0": [-17, 0, 0, 0, 13, 44, 46, 48, 54, 55, 65, 73, 78, 97, 98, 103, 114, 115, 125, 130, 131, 133, 137, 146, 147, 148, 156, 157, 159, 172, 181, 186, 190, 191, 193, 203], "ζ = 1/4*": [-13, 9, 11, 17, 26, 35, 47, 48, 50, 59, 65, 80, 82, 95, 96, 105, 113, 116, 117, 123, 133, 135, 136, 144, 147, 148, 156, 159, 163, 169, 184, 186, 190, 191, 193, 202], "ζ = 1/2": [-4, -4, 22, 22, 34, 34, 42, 42, 53, 53, 85, 85, 89, 89, 94, 94, 110, 110, 120, 120, 135, 135, 139, 139, 148, 148, 159, 159, 166, 166, 187, 187, 189, 189, 197, 197]}}, "density_of_states": {"bin_width_cm-1": 20, "percent_of_modes": [1, 8, 11, 7, 10, 10, 13, 14, 14, 10, 1], "percent_imaginary": 0.5}, "mean_frequency_cm-1": null, "zero_point_energy_meV_per_atom": null, "vibrational_entropy_J_per_K_mol_atoms": null, "isochoric_heat_capacity_J_per_K_mol_atoms": null}, "ground_state": {"method": "r²SCAN+rVV10", "program": "our DFT code", "energy_above_hull_meV_per_atom": 50, "magnetic_order": "none"}, "notes_on_the_results": {"notes": ["There are imaginary modes at 4 of the 6 wavevectors that were calculated. The lowest calculated mode is 20i cm⁻¹ at the zone-boundary point q = (1, 0, 0) ≡ (0, 1, 0). It has 79% of its kinetic energy on Au and 15% on Se, and moves the atoms mostly along a. Au moves furthest. So the crystal would probably distort at 0 K, unless zero-point motion prevents it. Heat can make such a structure stable, which harmonic phonons can't show.", "The sums over the modes don't count as values, since they need every mode to be real. With every imaginary mode, which is 0.5% of all, taken as a real one of the same size, the sums over the zone give a mean frequency of 115 cm⁻¹, a zero-point energy of 21.3 meV per atom, and at 298 K an entropy of 43.9 and a heat capacity of 24.2 J/(K·mol of atoms)."]}, "run_times": {"this_property": ["Our DFT code, r²SCAN+rVV10 single point (12 atoms, 96 k-points): 39 s on 4 vCPUs (Intel Xeon).", "Our DFT code, r²SCAN+rVV10 single point, 55 runs: from 11 s (12 atoms, 96 k-points) to 79 s (24 atoms, 48 k-points) on 16 vCPUs, summing to 35 min.", "Our DFT code, r²SCAN DFPT permittivity and Born charges with their ground state (12 atoms, 81 k-points, further k-points of its own for the field's response): 63 s on 16 vCPUs (Intel Xeon).", "phonopy, phonon spectrum and thermal properties from given force constants (12 atoms): 4 s on 4 vCPUs (AMD EPYC).", "phonopy, phonon density of states from given force constants (12 atoms): 2 s on 4 vCPUs (AMD EPYC).", "phonopy, phonon dispersion from given force constants (12 atoms): 1 s on 4 vCPUs (AMD EPYC).", "Together these used 9.8 vCPU-hours."]}}